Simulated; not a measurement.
{"formula": "Y", "space_group": "P6_3/mmc", "property": "optical response and colour of a metal", "method": {"name": "r²SCAN", "program": "dft", "known_error": "In our tests on 21 metals, its reflectance near 633 nm missed the measured one by 4 percentage points in the median, but by 19 to 28 in copper, TiN and AuAl₂, and in an earlier test by 38 in VN."}, "notes": ["The spectrum is that of independent particles, without local fields or spin–orbit coupling. The free electrons' damping isn't calculated, but taken as 0.1 eV. The transitions between bands are smeared by 0.1 eV, and their lifetimes, which would smooth peaks and dips, are left out.", "A reflectance is a flat surface's at normal incidence, and the colour is that of its mirror reflection in daylight. They and ε are means over polarisations. The film is free-standing and has that mean ε, and the sunlight is AM1.5G. The sphere is far smaller than the wavelength, and a value for a range is a mean over photon energy. The dip is the lowest clear local minimum from 390 to 750 nm, and its place is only rough.", "These are the figures of the magnetic order that is given, and can change much with that order. The plasma energy and colour can be far off if the moments are false.", "The lowest plasmon is taken as the first energy at which ε₁ rises through zero with an ε₂ under 2, or under 5 if that zero is sharp. The strongest peak of energy loss can lie far higher. Over 8 eV ε₁ often grazes zero, so the plasmon can be many eV wide, and another zero could have counted. Its energy hasn't been tested against measurement.", "The remaining notes are on the crystal's structure and ground state.", "A crystal with this formula and space group has been made, but this one began from another, predicted structure, and needn't have the same arrangement of atoms.", "r²SCAN can give a metal moments that are too large, or that the real one lacks, and can choose the wrong order."], "values": {"unscreened_plasma_energy_of_free_electrons_eV": 2.4, "least_unscreened_plasma_energy_over_polarisations_eV": 1.8, "polarisation_of_plasmon_and_onset": "across c", "lowest_plasmon_eV": 12.05, "interband_onset_eV": null, "reflectance_percent": {"450 nm": 49, "550 nm": 53, "633 nm": 52, "650 nm": 52}, "permittivity_at_633_nm": {"ε1": -1.3, "ε2": 16}, "dip_in_reflectance": {"wavelength_nm": 460, "reflectance_percent": 49}, "interband_ε2": {"0.5 eV": 46, "0.75 eV": 30, "1 eV": 28, "1.25 eV": 24, "1.5 eV": 22, "2 eV": 16, "3 eV": 11, "5 eV": 3.4}, "plasmonic_quality_−ε1/ε2_at_633_nm": 0.08, "colour_CIELAB": {"L*": 77, "a*": -1, "b*": 2, "C*": 3}, "sunlight_absorbed_by_an_opaque_piece_percent": 45, "daylight_through_a_10_nm_film_percent": 30, "width_of_hyperbolic_range_eV": 0.0, "absorption_of_a_small_sphere_in_water_um2_per_um3": {"400 to 700 nm": 21, "700 to 1350 nm": 6.3}, "mean_interband_ε2_from_800_to_2500_nm": 29}, "structure": {"cell": {"a": 3.63, "c": 11.789}, "sites": [["Y", "2a", 0, 0, 0], ["Y", "2c", "1/3", "2/3", 0.25]], "relaxed_in": "r²SCAN", "starting_structure": "a calculated one from the Alexandria database"}, "ground_state": {"method": "r²SCAN", "program": "dft", "energy_above_hull_meV_per_atom": 31, "magnetic_order": "antiferromagnetic"}, "notes_on_the_results": {"notes": ["The free electrons' plasma energy is 2.40 eV (2.7 across c and 1.8 along c). The plasmon is given for light polarised across c, where the crystal conducts best. That polarisation's ε₁ first rises through zero at 0.57 eV, but with an ε₂ of 33 that is too damped to count as a plasmon. The lowest zero that is sharp, or has little loss, is the plasmon at 12.05 eV. By axis, the lowest plasmons are: none under 8 eV (a zero at 0.57 eV is too damped) across c and 6.67 eV (a zero at 0.10 eV is too damped) along c.", "Up to 8 eV, the mean ε₂ of the transitions between bands has a local peak of 4.4 at 7.5 eV. For light polarised across c, the ε₂ of the transitions between bands is already over 1 at 0.3 eV, the lowest energy that is looked at, so no onset is given. A clear window, in which it stays under 1 just above the plasmon, is looked for only where the plasmon lies under 5 eV.", "At 633 nm, by axis, ε is −2.2 + 16i across c and 0.48 + 17i along c. Depending on the polarisation, it reflects 53% across c and 50% along c, a contrast of 2 points by the unrounded values.", "Between 0.5 and 5 eV, a small sphere of it in water absorbs with its most prominent peak at 4.64 eV, where its cross-section for each volume is 115 μm² per μm³ and ε is −1.9 + 3.4i for the polarisation that absorbs most. The sphere's plasmon needs ε₁ near −3.5 and a small ε₂.", "From 1.06 eV to 1.47 eV, ε₁ is negative for one polarisation and positive for another, and that is the widest of several such stretches. But to count as hyperbolic it has to be larger in size than ε₂ in both, and no such range is 0.05 eV wide. Within that stretch it comes nearest at 1.17 eV, where ε is 3.0 + 25i across c and −3.3 + 27i along c.", "The remaining notes are on the crystal's structure and ground state.", "Another structure of this formula, a measured one (COD 9010984) in space group P6_3/mmc too but with its atoms arranged differently, lies 31 meV per atom below the crystal."]}, "run_times": {"this_property": ["r²SCAN single point with independent-particle optics (4 atoms, 1,944 k-points, 80 bands, k·p interpolation between the k-points, spin-polarised): 2.8 min on 4 vCPUs (AMD EPYC)."]}}